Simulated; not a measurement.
{"formula": "AgAuP4", "space_group": "Cmmm", "property": "Mössbauer parameters", "of": {"nucleus": "197Au"}, "method": {"name": "r²SCAN", "program": "dft", "known_error": "Those of linear gold(I) were 11 to 38% too small, and those of square-planar gold(III) up to 1.9 mm/s off, most of all where the measured one is near zero."}, "notes": ["Spin–orbit coupling is left out, which can move the gradients at and beside Au. In our tests it moved some heavy elements' by next to nothing, and Bi's in Bi₂Se₃ by over half.", "The line was fitted to shifts from −1.47 to +2.45 mm/s, so one outside that range may be further off."], "structure": {"cell": {"a": 3.247, "b": 9.308, "c": 7.795}, "sites": [["Ag", "2a", 0, 0, 0], ["Au", "2d", 0, 0, 0.5], ["P", "8n", 0, 0.172, 0.2623]], "relaxed_in": "r²SCAN", "starting_structure": "a calculated one from the Alexandria database"}, "values": {"sites": {"Au": {"isomer_shift_mm_per_s": null, "quadrupole_splitting_mm_per_s": 4.38, "Vzz_1e21_V_per_m2": 41.3, "asymmetry": 0.0, "Vzz_axis": "along a"}}}, "ground_state": {"method": "r²SCAN", "program": "dft", "energy_above_hull_meV_per_atom": 64, "magnetic_order": "none"}, "notes_on_the_results": {"notes": ["The parameters are for atoms at rest. Velocities are for the γ ray of 77.3 keV. The splitting has the sign of eQVzz, for the ground level's tabulated quadrupole moment Q of +547 mb (Stone, IAEA, INDC(NDS)-0833, 2021).", "At Au the isomer shift comes out as +3.32 mm/s.", "By Löwdin's projections in the DFT code, Au's d orbitals hold 9.50 electrons, and dxy + dx²−y² − (dxz + dyz)/2 − dz² is −0.26, with z along the axis of Vzz. These counts move charge from anions to cations, so they compare only between sites with like neighbours, and to about 0.03 electron. A positive imbalance makes Vzz more positive, but uneven p orbitals, which aren't counted, often outweigh it.", "The isomer shift is against a source in Pt, from the density at the nucleus by a straight line that is fitted to the measured shifts of 12 sites. It misses those by nearly a fifth of their range, so the shift isn't given as a value."]}, "run_times": {"this_property": ["r²SCAN single point with electric field gradients (6 atoms, 3,456 k-points): 36 s on 4 vCPUs (Intel Xeon).", "r²SCAN single point with electric field gradients on a coarser k-mesh as a check (6 atoms, 1,680 k-points): 26 s on 4 vCPUs (Intel Xeon).", "r²SCAN single point (6 atoms, 800 k-points): 19 s on 4 vCPUs (AMD EPYC).", "Together these used 5.4 vCPU-minutes."]}}